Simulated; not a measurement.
{"formula": "GaCrSe3", "space_group": "Pnma", "property": "Bader charges", "method": {"name": "r²SCAN, with Bader's analysis of the density", "program": "our DFT code", "known_error": "In our tests on over 100 crystals, our DFT code's and VASP's mean charges of an element differed by 0.01 e in the median, and by about 0.3 e at most, in perchlorates, where our DFT code's match a calculation with all the electrons."}, "notes": ["Sites are numbered by element in the order of the structure's list, and are given only where an element's atoms differ by 0.05 e or more.", "A Bader charge is not an oxidation state: in a salt it's usually smaller, and in an alloy it also counts how the atoms share the space.", "Our own script averages the atoms' charges, and gives any maximum of the density on a bond between two like atoms of a non-metal or metalloid to those atoms.", "The remaining notes are on the crystal's structure and ground state.", "r²SCAN can choose the wrong magnetic order, or give one to a crystal that really has none."], "caution": "The crystal's structure or ground state is in some doubt; see the notes after the results.", "values": {"mean_charges_e": {"Ga": 1.07, "Cr": 1.28, "Se": -0.78}, "charges_of_unlike_sites_e": {"Se1": -0.76, "Se2": -0.74, "Se3": -0.85}, "mean_basin_volumes_Å3": {"Ga": 14.4, "Cr": 10.9, "Se": 31.2}}, "structure": {"cell": {"a": 10.268, "b": 3.762, "c": 12.494}, "sites": [["Ga", "4c", 0.2344, 0.25, 0.2066], ["Cr", "4c", 0.4032, 0.25, 0.89], ["Se", "4c", 0.2655, 0.25, 0.3955], ["Se", "4c", 0.4091, 0.25, 0.6817], ["Se", "4c", 0.4271, 0.25, 0.0952]], "relaxed_in": "r²SCAN", "starting_structure": "a measured one from the Crystallography Open Database"}, "ground_state": {"method": "r²SCAN", "program": "our DFT code", "energy_above_hull_meV_per_atom": 0, "magnetic_order": "antiferromagnetic"}, "notes_on_the_results": {"notes": ["The remaining notes are on the crystal's structure and ground state.", "Without a U, the gap in r²SCAN of a compound with moments on an open d shell can be several times too narrow."]}, "run_times": {"this_property": ["Our DFT code, r²SCAN single point with Bader charges (20 atoms, 84 k-points, spin-polarised): 82 s on 16 vCPUs (AMD EPYC)."]}}